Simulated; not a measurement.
{"formula": "Yb2Pd3AuSi4", "space_group": "P-4m2", "property": "orbital make-up of the electronic states", "method": {"name": "r²SCAN, with Löwdin's projections of the states", "program": "our DFT code", "known_error": "In our tests on 61 crystals, our DFT code and VASP agreed within 0.05 eV on a centre and 1 point on a share nine times in ten, but another choice of orbitals often changes a share by 10 to 60% of itself, and typically moves a centre by 0.1 eV, or by 0.3 for an early metal's d and 0.7 for a metal's p."}, "notes": ["Our DFT code projects the states on free atoms' orbitals, made orthogonal by Löwdin's method, and our own script averages over energy, so counts and shares are approximate.", "A shell's centre is the mean energy of the middle 80% of its filled states, over all its element's atoms, and its marks are the means around their 10% and 90% points. Its count includes its share of the bonds, so a formally empty shell has one too.", "Energies are from the Fermi level, and states are counted down to −12 eV, or −17 for Yb 5d and Si 3p. A shell may have gaps between its marks, so its centre is a mean and needn't be a level. Weight in a distant band can pull a mark far out, and the centre too.", "Densities of states are of both spins, and are converged to about 5%, except beside narrow peaks and in dips. Those at the Fermi level are averaged over about 0.1 eV, so beside a steep edge they take in its tail.", "The rest of the states lies in shells that aren't named, such as most elements' outer s, or in no orbital, as between the atoms. Most metals' empty p shells aren't projected on, so their neighbours' counts and shares take in part of that weight.", "The d shell of Yb is wide enough to take in part of the neighbours' states, so its weight in the filled states and at the Fermi level can be too high.", "These states are calculated without spin–orbit coupling, which would split Au 5d and Yb 4f.", "The remaining notes are on the crystal's structure and ground state.", "r²SCAN binds trivalent Yb too weakly, by about 0.6 eV for each Yb atom beyond its usual error, and divalent YbCl₂ by 0.4, in our tests against measurement. It also puts Yb's filled 4f levels too high, which narrows the gap of a compound of divalent Yb or closes it."], "structure": {"cell": {"a": 4.181, "c": 9.916}, "sites": [["Yb", "2g", 0, 0.5, 0.2483], ["Pd", "1a", 0, 0, 0], ["Pd", "1b", 0.5, 0.5, 0], ["Pd", "1c", 0.5, 0.5, 0.5], ["Au", "1d", 0, 0, 0.5], ["Si", "2g", 0, 0.5, 0.6382], ["Si", "2g", 0, 0.5, 0.8718]], "relaxed_in": "r²SCAN", "starting_structure": "a guess, made by putting other elements into another crystal's structure, and relaxing or resizing it with learned potentials"}, "values": {"filled_shells": {"Yb 5d": {"electrons_per_atom": 1.9, "centre_eV": -3.9, "lower_mark_eV": -9.7, "upper_mark_eV": -0.4}, "Yb 4f": {"electrons_per_atom": 13.7, "centre_eV": -0.33, "lower_mark_eV": -0.4, "upper_mark_eV": -0.2}, "Pd 4d": {"electrons_per_atom": 9.3, "centre_eV": -3.86, "lower_mark_eV": -5.7, "upper_mark_eV": -1.9}, "Au 5d": {"electrons_per_atom": 9.5, "centre_eV": -5.78, "lower_mark_eV": -7.1, "upper_mark_eV": -3.4}, "Si 3p": {"electrons_per_atom": 2.9, "centre_eV": -3.71, "lower_mark_eV": -7.1, "upper_mark_eV": -0.6}}, "states_at_the_fermi_level_per_eV_per_atom": 0.64, "mean_states_per_eV_per_atom_in_ranges_from_the_fermi_level": {"−1.5 to 0 eV": 2.3, "−0.3 to 0 eV": 2.84, "0 to 0.3 eV": 0.49, "0 to 1.5 eV": 0.33}, "shares_at_the_fermi_level_percent": {"Yb 4f": 39, "Si 3p": 22, "Yb 5d": 15, "Pd 4d": 14, "Au 5d": 2, "the rest": 8}, "states_at_the_fermi_level_per_eV_per_atom_of_its_element": {"Yb 5d": 0.47, "Yb 4f": 1.25, "Pd 4d": 0.3, "Au 5d": 0.13, "Si 3p": 0.36}}, "ground_state": {"method": "r²SCAN", "program": "our DFT code", "energy_above_hull_meV_per_atom": 0, "magnetic_order": "none"}, "notes_on_the_results": {"notes": ["Within 1.5 eV of the Fermi level the density of states, per eV and atom and averaged over about 0.1 eV, is highest (11.44) at −0.35 eV. It stays above half of that from −0.42 to −0.23 eV. Within 1.5 eV of the Fermi level it is lowest (0.22) at +1.45 eV."]}, "run_times": {"this_property": ["Our DFT code, r²SCAN single point with density of states (10 atoms, 324 k-points, 1,792-point k-mesh for the density of states): 54 s on 16 vCPUs (Intel Xeon)."]}}